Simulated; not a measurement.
{"formula": "CaZn3Si", "space_group": "Imma", "property": "optical response and colour of a metal", "method": {"name": "r²SCAN", "program": "dft", "known_error": "In our tests on 21 metals, its reflectance near 633 nm missed the measured one by 4 percentage points in the median, but by 19 to 28 in copper, TiN and AuAl₂, and in an earlier test by 38 in VN."}, "notes": ["The spectrum is that of independent particles, without local fields or spin–orbit coupling. The free electrons' damping isn't calculated, but taken as 0.1 eV. The transitions between bands are smeared by 0.1 eV, and their lifetimes, which would smooth peaks and dips, are left out.", "A reflectance is a flat surface's at normal incidence, and the colour is that of its mirror reflection in daylight. They and ε are means over polarisations. The film is free-standing and has that mean ε, and the sunlight is AM1.5G. The sphere is far smaller than the wavelength, and a value for a range is a mean over photon energy. The dip is the lowest clear local minimum from 390 to 750 nm, and its place is only rough.", "The lowest plasmon is taken as the first energy at which ε₁ rises through zero with an ε₂ under 2, or under 5 if that zero is sharp. The strongest peak of energy loss can lie far higher. Over 8 eV ε₁ often grazes zero, so the plasmon can be many eV wide, and another zero could have counted. Its energy hasn't been tested against measurement."], "values": {"unscreened_plasma_energy_of_free_electrons_eV": 4.8, "least_unscreened_plasma_energy_over_polarisations_eV": 4.24, "polarisation_of_plasmon_and_onset": "along a", "lowest_plasmon_eV": 13.27, "interband_onset_eV": null, "reflectance_percent": {"450 nm": 57, "550 nm": 51, "633 nm": 48, "650 nm": 48}, "permittivity_at_633_nm": {"ε1": 2.4, "ε2": 19}, "dip_in_reflectance": {"wavelength_nm": 670, "reflectance_percent": 48}, "interband_ε2": {"0.5 eV": 17, "0.75 eV": 28, "1 eV": 31, "1.25 eV": 25, "1.5 eV": 22, "2 eV": 19, "3 eV": 21, "5 eV": 6.3}, "colour_CIELAB": {"L*": 77, "a*": 0, "b*": -5, "C*": 5}, "sunlight_absorbed_by_an_opaque_piece_percent": 42, "daylight_through_a_10_nm_film_percent": 23, "width_of_hyperbolic_range_eV": 0.0, "absorption_of_a_small_sphere_in_water_um2_per_um3": {"400 to 700 nm": 11, "700 to 1350 nm": 7.1}, "mean_interband_ε2_from_800_to_2500_nm": 26}, "structure": {"cell": {"a": 4.033, "b": 4.1, "c": 21.976}, "sites": [["Ca", "4e", 0, 0.25, 0.0897], ["Zn", "4e", 0, 0.25, 0.2901], ["Zn", "4e", 0, 0.25, 0.5291], ["Zn", "4e", 0, 0.25, 0.7948], ["Si", "4e", 0, 0.25, 0.6401]], "relaxed_in": "r²SCAN", "starting_structure": "a calculated one from the Alexandria database"}, "ground_state": {"method": "r²SCAN", "program": "dft", "energy_above_hull_meV_per_atom": 100, "magnetic_order": "none"}, "notes_on_the_results": {"notes": ["The free electrons' plasma energy is 4.80 eV (5.4 along a, 4.7 along b and 4.2 along c). The plasmon is given for light polarised along a, where the crystal conducts best. That polarisation's ε₁ first rises through zero at 1.66 eV, but with an ε₂ of 8.2 that is too damped to count as a plasmon. The lowest zero that is sharp, or has little loss, is the plasmon at 13.27 eV.", "Up to 8 eV, the mean ε₂ of the transitions between bands has local peaks of 31 at 0.9 eV and 24 at 2.8 eV. For light polarised along a, the ε₂ of the transitions between bands is already over 1 at 0.3 eV, the lowest energy that is looked at, so no onset is given. A clear window, in which it stays under 1 just above the plasmon, is looked for only where the plasmon lies under 5 eV.", "At 633 nm, by axis, ε is 6.5 + 8.0i along a, 0.80 + 19i along b and −0.19 + 30i along c. Depending on the polarisation, it reflects 32% along a, 52% along b and 60% along c, a contrast of 28 points.", "Between 0.5 and 5 eV, a small sphere of it in water absorbs with its most prominent peak at 1.68 eV, where its cross-section for each volume is 11 μm² per μm³ and ε is 0.43 + 8.0i for the polarisation that absorbs most. By 5 eV that cross-section has risen further, to 69. The sphere's plasmon needs ε₁ near −3.5 and a small ε₂.", "From 1.95 eV to 3.02 eV, ε₁ is negative for one polarisation and positive for another, and that is the widest of several such stretches. But to count as hyperbolic it has to be larger in size than ε₂ in both, and no such range is 0.05 eV wide. Within that stretch it comes nearest at 2.48 eV, where ε is 11 + 16i along a, 3.8 + 21i along b and −7.1 + 21i along c."]}, "run_times": {"this_property": ["r²SCAN single point with independent-particle optics (10 atoms, 324 k-points, 162-point k-mesh for the optics, 116 bands, k·p interpolation between the k-points): 80 s on 4 vCPUs (Intel Xeon)."]}}